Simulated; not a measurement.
{"formula": "Sr3ReO6", "space_group": "P2_1/c", "property": "electric field gradients and quadrupole couplings", "method": {"name": "r²SCAN", "program": "dft", "known_error": "In our tests on 74 crystals, none a known magnet or with a U, 83 quadrupole couplings lay typically 10% from the measured ones, but small ones can be far off, and in four salts with nearly degenerate d orbitals Fe's Mössbauer splittings were mostly 1.6 to 3 times too large."}, "notes": ["The gradients are for atoms at rest. Vzz is the tensor's principal value of largest size. A coupling is the size of eQVzz/h, for the isotope's tabulated quadrupole moment Q (Stone, IAEA, INDC(NDS)-0833, 2021). A site's number counts its element's sites in the structure's order. The gradients are calculated with harder PAW data than usual, which can change the gradients at elements other than Re by about a tenth.", "Spin–orbit coupling is left out, which can move the gradients at and beside Re. In our tests it moved some heavy elements' by next to nothing, and Bi's in Bi₂Se₃ by over half.", "The gradients are those of the magnetic state, whose order, uneven filling of the orbitals or slight distortion can give a site a gradient or an asymmetry that the structure's symmetry forbids. Where it makes a site's atoms differ, the largest is given. An NQR line leaves out the hyperfine field of that order, which would split it.", "The remaining notes are on the crystal's structure and ground state.", "Without a U, r²SCAN can turn an insulating oxide or halide with moments into a metal.", "The magnetic orders were compared without spin–orbit coupling, which is strong on Re, and can change which is lowest.", "r²SCAN can give a metal moments that are too large, or that the real one lacks, and can choose the wrong order."], "caution": "Some of these results are doubtful; see the notes after them.", "structure": {"cell": {"a": 5.796, "b": 6.054, "c": 10.125, "beta": 124.32}, "sites": [["Sr", "2a", 0, 0, 0], ["Sr", "4e", 0.2604, 0.053, 0.7483], ["Re", "2d", 0.5, 0, 0.5], ["O", "4e", 0.1828, 0.0435, 0.2815], ["O", "4e", 0.2721, 0.6685, 0.0407], ["O", "4e", 0.3953, 0.2329, 0.0625]], "relaxed_in": "r²SCAN", "starting_structure": "a calculated one from the Open Quantum Materials Database"}, "values": {"sites": {"Sr1": {"Vzz_1e21_V_per_m2": -2.43, "asymmetry": 0.2, "isotope": "87Sr", "quadrupole_coupling_size_MHz": 17.9, "highest_NQR_line_MHz": 2.97}, "Sr2": {"Vzz_1e21_V_per_m2": -5.57, "asymmetry": 0.48, "isotope": "87Sr", "quadrupole_coupling_size_MHz": 41.1, "highest_NQR_line_MHz": 6.72}, "Re": {"Vzz_1e21_V_per_m2": 19.3, "asymmetry": 0.65, "Vzz_axis": "at 33° to its shortest bond (to O)", "isotope": "187Re", "quadrupole_coupling_size_MHz": 904, "highest_NQR_line_MHz": 254}, "O1": {"Vzz_1e21_V_per_m2": -3.02, "asymmetry": 0.99, "isotope": "17O", "quadrupole_coupling_size_MHz": 1.87, "highest_NQR_line_MHz": 0.495}, "O2": {"Vzz_1e21_V_per_m2": -1.3, "asymmetry": 0.15, "isotope": "17O", "quadrupole_coupling_size_MHz": 0.803, "highest_NQR_line_MHz": 0.24}, "O3": {"Vzz_1e21_V_per_m2": -3.26, "asymmetry": 0.92, "isotope": "17O", "quadrupole_coupling_size_MHz": 2.02, "highest_NQR_line_MHz": 0.54}}}, "ground_state": {"method": "r²SCAN", "program": "dft", "energy_above_hull_meV_per_atom": 24, "magnetic_order": "ferromagnetic", "kind_of_order_is_decided_in_this_method": false}, "notes_on_the_results": {"notes": ["By Löwdin's projections, Re's d orbitals hold 4.60 electrons, and dxy + dx²−y² − (dxz + dyz)/2 − dz² is +0.41, with z along the axis of Vzz. These counts move charge from anions to cations, so they compare only between sites with like neighbours, and to about 0.03 electron. A positive imbalance makes Vzz more positive, but uneven p orbitals, which aren't counted, often outweigh it.", "At Sr1, Sr2, O1, O2 and O3, a coarser mesh of k-points may change the gradient by up to a quarter, or by 0.04 × 10²¹ V/m² where it is small.", "Where the asymmetry is near 1, Vzz's sign and axis say little.", "The remaining notes are on the crystal's structure and ground state.", "The magnetic order is undecided, since the lowest states are too close to rank with confidence.", "The gap depends on the order: in r²SCAN and on the same k-points, another state, with opposed spins and no net moment, has a gap of 0.21 eV.", "Spin–orbit coupling takes the ground state's density of states at the Fermi level from 0.09 to 0.16 per eV per atom."]}, "run_times": {"this_property": ["r²SCAN single point with electric field gradients, 2 runs (20 atoms, spin-polarised, 800 eV cutoff): 3.5 min (288 k-points) and 5.0 min (640 k-points) on 16 vCPUs (Intel Xeon).", "r²SCAN single point (20 atoms, 288 k-points, spin-polarised): 53 s on 16 vCPUs (Intel Xeon).", "Together these used 2.5 vCPU-hours."]}}